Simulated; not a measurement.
{"formula": "Au2TcBr6", "space_group": "C2/c", "property": "magnetic ground state among collinear orders", "method": {"name": "r²SCAN+rVV10", "program": "dft", "known_error": "On insulators without a U in our tests, it told rightly whether a magnet has a net moment or is an antiferromagnet in 124 of 135, missed measured ordered moments by 0.4 μB on average, and gave an order to 9 of 22 that really have none. Its competing phases and elements may have used any of our builds. Put on one zero, their energies agreed within 0.13 meV per atom in nine of ten, but about one magnetic run in fifty ended in another state."}, "notes": ["The moments are spins alone, and a site's is that within a sphere whose radius is about 0.4 of its atom's shortest bond. That holds only a third to three quarters of a 4d or 5d ion's spin.", "A label such as Br2 counts that element's sites, in the structure's order.", "The values with spin–orbit coupling rest on a further run, with no atom moved and the spins started along c. All the others leave it out.", "Without a U, the gap in r²SCAN+rVV10 of a compound with moments on an open d shell can be several times too narrow."], "caution": "Some of these results are doubtful; see the notes after them.", "values": {"magnetic_order": "antiferromagnetic", "kind_of_order_is_decided_in_this_method": true, "net_moment_μB_per_formula_unit": 0.0, "site_moments_μB": {"Tc": [1.97, -1.97], "Br2": [0.12, -0.12]}, "with_spin_orbit": {"sizes_of_spin_moments_μB": {"Tc": 1.96}}, "without_it_on_the_same_k_points": {"sizes_of_spin_moments_μB": {"Tc": 1.96}}, "list_of_orders": [{"order": "the ground state's order (spins opposed in half of the Tc–Tc pairs at 3.78 Å and all at 8.33 Å)", "energy_meV_per_magnetic_atom": -4.4}, {"order": "spins opposed in half of the Tc–Tc pairs at 3.78 Å and half at 8.33 Å", "energy_meV_per_magnetic_atom": -4.1}, {"order": "spins opposed in half of the Tc–Tc pairs at 3.78 Å and none at 8.33 Å", "energy_meV_per_magnetic_atom": -4.0}, {"order": "spins opposed in none of the Tc–Tc pairs at 3.78 Å and all at 8.33 Å", "energy_meV_per_magnetic_atom": -1.1}, {"order": "parallel spins", "energy_meV_per_magnetic_atom": 0}, {"order": "spins opposed in all of the Tc–Tc pairs at 3.78 Å and all at 8.33 Å", "energy_meV_per_magnetic_atom": 8.2}]}, "structure": {"cell": {"a": 12.769, "b": 13.068, "c": 6.244, "beta": 90.98}, "sites": [["Au", "8f", 0.1147, 0.0018, 0.3253], ["Tc", "4e", 0, 0.4184, 0.25], ["Br", "8f", 0.1125, 0.4344, 0.5849], ["Br", "8f", 0.1178, 0.2944, 0.0999], ["Br", "8f", 0.1247, 0.1434, 0.5801]], "relaxed_in": "r²SCAN+rVV10", "starting_structure": "a calculated one from the Alexandria database"}, "ground_state": {"method": "r²SCAN+rVV10", "program": "dft", "energy_above_hull_meV_per_atom": 42}, "notes_on_the_results": {"notes": ["By their coarse meshes of k-points, the list's energies can be several meV off.", "Spins are opposed in half of the Tc–Tc pairs at 3.78 Å. The spins form (1 1 −1) layers 1.8 to 3.4 Å apart, two up and two down.", "This is the lowest state found from 15 collinear starts. The list's distances and energies, per Tc, are from rougher runs with fewer k-points, on the structure relaxed from parallel spins. With the two compared states relaxed and with the full k-points, this state lies 4.7 meV per Tc below parallel spins. The list leaves out further states, from −0.6 up."]}}